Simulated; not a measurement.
{"series": "Ions by the loss of F from GeFIₙ, in the gas", "what_changes": "the number of I ligands, n", "about": "These values are gathered from the members' own records, and the series may have further members that aren't given here. A pair of members is compared in the methods that have both. The methods disagree on it if two put it in opposite orders, each by more than any stated margin, and it's otherwise too close to tell if one is within that margin. Signs are counted likewise. A percentage is null where the mean size is within the margin. Agreement between methods doesn't show that they're right.", "quantities": [{"quantity": "the threshold at 0 K of dissociative attachment, with the electron on what is lost, in eV", "methods_and_checks": ["A threshold is the least energy that an electron has to bring for the parts at rest, with no barrier or resonance calculated, and a negative one means that the step gives out energy. Single points in PySCF, in a triple-zeta basis with diffuse functions (quadruple zeta for CCSD(T)), on ωB97X-D3(BJ) structures, with a shared spin–orbit shift and, unless the value is vertical, zero-point energy. A member may never have been made. Each ion has the lowest form that any start reached. Other isomers weren't searched for, and may lie lower. Thresholds of attachment aren't checked against measurements."], "members": [{"member": "e⁻ + GeF → Ge + F⁻", "note": "One determinant may give only part of the spin–orbit lowering of the free Ge, so thresholds that produce it may be too high.", "ωB97M-V": 1.94, "PBE0-D3(BJ)": 1.96, "r²SCAN-D4": 2.04, "B2GP-PLYP-D3(BJ)": 1.91, "CCSD(T)": 1.89}, {"member": "e⁻ + GeFI → GeI + F⁻", "ωB97M-V": 1.93, "PBE0-D3(BJ)": 1.92, "r²SCAN-D4": 1.99, "B2GP-PLYP-D3(BJ)": 1.89, "CCSD(T)": 1.92}, {"member": "e⁻ + GeFI2 → GeI2 + F⁻", "ωB97M-V": 0.09, "PBE0-D3(BJ)": 0.18, "r²SCAN-D4": 0.31, "B2GP-PLYP-D3(BJ)": 0.07, "CCSD(T)": 0.1}, {"member": "e⁻ + GeFI3 → GeI3 + F⁻", "ωB97M-V": 1.44, "PBE0-D3(BJ)": 1.37, "r²SCAN-D4": 1.39, "B2GP-PLYP-D3(BJ)": 1.4, "CCSD(T)": 1.51}], "agreement": {"margin": 0.05, "all methods": {"on_each_member's_sign": {"agree": 4, "disagree": 0}, "on_each_pair's_order": {"agree": 5, "disagree": 0, "too_close_to_tell": 1}}, "PBE0-D3(BJ) against ωB97M-V": {"on_each_member's_sign": {"agree": 4, "disagree": 0}, "on_each_pair's_order": {"agree": 5, "disagree": 0, "too_close_to_tell": 1}, "mean_difference": 0.0075, "mean_absolute_difference_as_percent_of_the_mean_size": 3.5, "mean_absolute_difference_in_changes_between_members_as_percent_of_their_mean_size": 8.4}, "r²SCAN-D4 against ωB97M-V": {"on_each_member's_sign": {"agree": 4, "disagree": 0}, "on_each_pair's_order": {"agree": 5, "disagree": 0, "too_close_to_tell": 1}, "mean_difference": 0.0825, "mean_absolute_difference_as_percent_of_the_mean_size": 8.0, "mean_absolute_difference_in_changes_between_members_as_percent_of_their_mean_size": 14.1}, "B2GP-PLYP-D3(BJ) against ωB97M-V": {"on_each_member's_sign": {"agree": 4, "disagree": 0}, "on_each_pair's_order": {"agree": 5, "disagree": 0, "too_close_to_tell": 1}, "mean_difference": -0.0325, "mean_absolute_difference_as_percent_of_the_mean_size": 2.4, "mean_absolute_difference_in_changes_between_members_as_percent_of_their_mean_size": 1.2}, "CCSD(T) against ωB97M-V": {"on_each_member's_sign": {"agree": 4, "disagree": 0}, "on_each_pair's_order": {"agree": 5, "disagree": 0, "too_close_to_tell": 1}, "mean_difference": 0.005, "mean_absolute_difference_as_percent_of_the_mean_size": 2.6, "mean_absolute_difference_in_changes_between_members_as_percent_of_their_mean_size": 6.3}}}, {"quantity": "the threshold at 0 K of dissociative ionisation, in eV", "methods_and_checks": ["A threshold is the least energy that an electron has to bring for the parts at rest, with no barrier or resonance calculated, and a negative one means that the step gives out energy. Single points in PySCF, in a triple-zeta basis with diffuse functions (quadruple zeta for CCSD(T)), on ωB97X-D3(BJ) structures, with a shared spin–orbit shift and, unless the value is vertical, zero-point energy. A member may never have been made. Each ion has the lowest form that any start reached. Other isomers weren't searched for, and may lie lower. The check that follows covers only the members that are marked as within it. On 16 measured thresholds of dissociative ionisation (of halomethanes, three hydrides and three carbonyls), ωB97M-V is off by a mean of 0.25 eV (2.1%), which passes the limit of 3% that was set beforehand, as do its trends."], "members": [{"member": "e⁻ + GeF → Ge⁺ + F + 2 e⁻", "ωB97M-V": 12.93, "PBE0-D3(BJ)": 13.0, "r²SCAN-D4": 13.28, "B2GP-PLYP-D3(BJ)": 12.98, "CCSD(T)": 13.03}, {"member": "e⁻ + GeFI → GeI⁺ + F + 2 e⁻", "ωB97M-V": 12.47, "PBE0-D3(BJ)": 12.39, "r²SCAN-D4": 12.57, "B2GP-PLYP-D3(BJ)": 12.39, "CCSD(T)": 12.45}, {"member": "e⁻ + GeFI2 → GeI2⁺ (rearranged) + F + 2 e⁻", "note": "GeI2⁺ has 1 new I–I contact at a bonding distance (3.13 Å). So this value isn't comparable with an intact ion's.", "ωB97M-V": 12.34, "PBE0-D3(BJ)": 12.22, "r²SCAN-D4": 12.44, "B2GP-PLYP-D3(BJ)": 12.26, "CCSD(T)": 12.38}, {"member": "e⁻ + GeFI3 → GeI3⁺ + F + 2 e⁻", "ωB97M-V": 12.43, "PBE0-D3(BJ)": 12.22, "r²SCAN-D4": 12.35, "B2GP-PLYP-D3(BJ)": 12.27, "CCSD(T)": 12.4}], "agreement": {"margin": 0.05, "all methods": {"on_each_member's_sign": {"agree": 4, "disagree": 0}, "on_each_pair's_order": {"agree": 4, "disagree": 1, "too_close_to_tell": 1}}, "PBE0-D3(BJ) against ωB97M-V": {"on_each_member's_sign": {"agree": 4, "disagree": 0}, "on_each_pair's_order": {"agree": 4, "disagree": 0, "too_close_to_tell": 2}, "mean_difference": -0.085, "mean_absolute_difference_as_percent_of_the_mean_size": 1.0, "mean_absolute_difference_in_changes_between_members_as_percent_of_their_mean_size": 48.6}, "r²SCAN-D4 against ωB97M-V": {"on_each_member's_sign": {"agree": 4, "disagree": 0}, "on_each_pair's_order": {"agree": 4, "disagree": 1, "too_close_to_tell": 1}, "mean_difference": 0.117, "mean_absolute_difference_as_percent_of_the_mean_size": 1.3, "mean_absolute_difference_in_changes_between_members_as_percent_of_their_mean_size": 71.3}, "B2GP-PLYP-D3(BJ) against ωB97M-V": {"on_each_member's_sign": {"agree": 4, "disagree": 0}, "on_each_pair's_order": {"agree": 4, "disagree": 0, "too_close_to_tell": 2}, "mean_difference": -0.0675, "mean_absolute_difference_as_percent_of_the_mean_size": 0.7, "mean_absolute_difference_in_changes_between_members_as_percent_of_their_mean_size": 34.8}, "CCSD(T) against ωB97M-V": {"on_each_member's_sign": {"agree": 4, "disagree": 0}, "on_each_pair's_order": {"agree": 4, "disagree": 0, "too_close_to_tell": 2}, "mean_difference": 0.0225, "mean_absolute_difference_as_percent_of_the_mean_size": 0.4, "mean_absolute_difference_in_changes_between_members_as_percent_of_their_mean_size": 24.9}}}, {"quantity": "the threshold at 0 K of dissociative attachment, with the electron on what remains, in eV", "methods_and_checks": ["A threshold is the least energy that an electron has to bring for the parts at rest, with no barrier or resonance calculated, and a negative one means that the step gives out energy. Single points in PySCF, in a triple-zeta basis with diffuse functions (quadruple zeta for CCSD(T)), on ωB97X-D3(BJ) structures, with a shared spin–orbit shift and, unless the value is vertical, zero-point energy. A member may never have been made. Each ion has the lowest form that any start reached. Other isomers weren't searched for, and may lie lower. Thresholds of attachment aren't checked against measurements."], "members": [{"member": "e⁻ + GeF → Ge⁻ + F", "ωB97M-V": 4.12, "PBE0-D3(BJ)": 3.86, "r²SCAN-D4": 3.89, "B2GP-PLYP-D3(BJ)": 4.1, "CCSD(T)": 3.96}, {"member": "e⁻ + GeFI → GeI⁻ + F", "ωB97M-V": 3.81, "PBE0-D3(BJ)": 3.61, "r²SCAN-D4": 3.69, "B2GP-PLYP-D3(BJ)": 3.81, "CCSD(T)": 3.74}, {"member": "e⁻ + GeFI2 → GeI2⁻ + F", "ωB97M-V": 1.53, "PBE0-D3(BJ)": 1.5, "r²SCAN-D4": 1.66, "B2GP-PLYP-D3(BJ)": 1.59, "CCSD(T)": 1.55}, {"member": "e⁻ + GeFI3 → GeI3⁻ + F", "ωB97M-V": 0.96, "PBE0-D3(BJ)": 0.92, "r²SCAN-D4": 1.05, "B2GP-PLYP-D3(BJ)": 1.06, "CCSD(T)": 1.09}], "agreement": {"margin": 0.05, "all methods": {"on_each_member's_sign": {"agree": 4, "disagree": 0}, "on_each_pair's_order": {"agree": 6, "disagree": 0}}, "PBE0-D3(BJ) against ωB97M-V": {"on_each_member's_sign": {"agree": 4, "disagree": 0}, "on_each_pair's_order": {"agree": 6, "disagree": 0}, "mean_difference": -0.133, "mean_absolute_difference_as_percent_of_the_mean_size": 5.1, "mean_absolute_difference_in_changes_between_members_as_percent_of_their_mean_size": 7.2}, "r²SCAN-D4 against ωB97M-V": {"on_each_member's_sign": {"agree": 4, "disagree": 0}, "on_each_pair's_order": {"agree": 6, "disagree": 0}, "mean_difference": -0.0325, "mean_absolute_difference_as_percent_of_the_mean_size": 5.5, "mean_absolute_difference_in_changes_between_members_as_percent_of_their_mean_size": 11.0}, "B2GP-PLYP-D3(BJ) against ωB97M-V": {"on_each_member's_sign": {"agree": 4, "disagree": 0}, "on_each_pair's_order": {"agree": 6, "disagree": 0}, "mean_difference": 0.035, "mean_absolute_difference_as_percent_of_the_mean_size": 1.7, "mean_absolute_difference_in_changes_between_members_as_percent_of_their_mean_size": 3.6}, "CCSD(T) against ωB97M-V": {"on_each_member's_sign": {"agree": 4, "disagree": 0}, "on_each_pair's_order": {"agree": 6, "disagree": 0}, "mean_difference": -0.02, "mean_absolute_difference_as_percent_of_the_mean_size": 3.6, "mean_absolute_difference_in_changes_between_members_as_percent_of_their_mean_size": 8.2}}}]}